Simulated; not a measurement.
{"fragment": "SiClCH3", "formula": "SiCH3Cl", "face": "C54-TiSi₂(111)", "about": "Part of a network of reactions for the thermal atomic layer deposition of TiSi2 on itself. The slab was cut from the crystal at rev-vdW-DF2's lattice (a = 4.805, b = 8.267, c = 8.541 Å), and is 6.9 Å thick, with its lowest 42% of atoms held and Si outermost. In rev-vdW-DF2 it had the lowest surface energy of 26 endings of 9 low-index faces that aren't polar, each in its smallest cell, at chemical potentials midway between those of the film's equilibria with its two neighbouring solids. In rev-vdW-DF2's tests of this slab with Cl, CO and an adatom, a finer k-mesh than the energies' moved an energy of adsorption by up to 0.01 eV (1.1%), a wider cell (where the site was the same) by 0.006 eV (0.5%), and more held layers by 0.04 eV (3.5%), where the percentages are of those energies' mean size. The film is taken to be this form of the crystal, though it may grow in another, or be amorphous.", "method": "Plane-wave PAW DFT. rev-vdW-DF2 made the structures and vibrations, from starts that learned potentials proposed, and r²SCAN+rVV10, optB88-vdW and RPBE are single points on those structures. optB88-vdW is close kin to rev-vdW-DF2, so their agreement shows little, and RPBE has no dispersion, so it binds large fragments too weakly. A star marks what is adsorbed. Each fragment is alone in its cell on a clean face, where a film that grows is crowded and rough. Energies are electronic, with no zero-point energy unless they say so. The slab is Ti24Si48, with its lowest 30 atoms held, in a cell of 1.36 nm² by 22.5 Å, with a dipole correction. Its k-mesh is 2×2 shifted for structures and 3×3 for energies, which are extrapolated from a Gaussian smearing of 0.2 eV. Each energy had a search for lower electronic states. rev-vdW-DF2's also tested for a magnet, and the other methods have spin only where it found one. Free molecules and solids were relaxed in rev-vdW-DF2 too, in cells and meshes of their own, and each method has one cutoff for them and the slab. Atoms count as bonded within 1.22 times the sum of their covalent radii plus 0.1 Å, and hollows of different stacking aren't told apart. Wavenumbers are with the slab held still, so by the reduced mass the stretch of a bond to one of its atoms is too low, by up to about half where that atom is much the lighter.", "search": "The learned potential PET-MAD relaxed 112 starts, which were made by docking it at random sites. It then tried 64 changes to the lowest. Another learned potential relaxed 144 more starts. DFT relaxed 5 of the proposed structures.", "known_errors": ["Against 9 binding energies of H, O and small molecules on Ru, Rh and Ir, derived from measurements, the mean absolute error was 0.33 eV (29% of the mean size) in rev-vdW-DF2, 0.49 (43%) in r²SCAN+rVV10, 0.33 (29%) in optB88-vdW and 0.29 (25%) in RPBE. In rev-vdW-DF2, all of them were too strong. RPBE's error is mostly that of NH₃ and two alkanes, which it binds too weakly or not at all. In rev-vdW-DF2, 7 differences between them of over 0.2 eV (0.61 on average) were 25% off, and 100% had the right sign. So rev-vdW-DF2 missed our pass mark (0.2 eV and 25%, with differences under 50% off and 85% right in sign). Trends between faces are barely tested. No measured case had a halogen, a precursor or a large ligand, or was on Mo or a compound.", "A random 75 early fragments were searched again, about three times as hard and from another seed. In rev-vdW-DF2 that found a state over 0.1 eV lower (3% of a mean formation energy) in 6 of them, by at most 0.8 eV. The larger ones among them had had about 50 to 65 starts on PET-MAD, where later ones have 112."], "first_starts_that_became_something_else_on_PET-MAD": {"SiCH3* + Cl*": 2}, "formation_energy_eV": {"reaction": "CH4(g) + SiH4(g) + HCl(g) → SiClCH3* + 3 H2(g)", "rev-vdW-DF2": -1.14, "r²SCAN+rVV10": -1.12, "optB88-vdW": -1.11, "RPBE": -0.33, "range": "0.81 eV, 88% of their mean size (0.03 eV without RPBE)", "signs": "agree"}, "in_rev-vdW-DF2": {"bonded": "Si to 2 Si and 1 Ti", "bonds_to_the_slab_Å": {"Si5–Ti(s)": [2.54], "Si5–Si(s)": [2.57, 2.6]}, "own_bonds_Å": {"C1–H2": 1.1, "C1–H3": 1.1, "C1–H4": 1.1, "C1–Si5": 1.89, "Si5–Cl6": 2.12}, "bader_charge_e": -0.15, "bader_charges_e": {"C1": -0.72, "H2": 0.03, "H3": 0.02, "H4": 0.03, "Si5": 1.22, "Cl6": -0.74}, "work_function_eV": {"clean": 4.68, "with_it": 4.68}, "d_band_centre_of_the_bonded_atoms_when_clean_eV": 1.13, "largest_move_of_a_slab_atom_Å": 0.05, "wavenumbers_cm-1": "22 56 108 114 173 186 222 259 451 667 740 784 1221 1383 1389 2936 3014 3033", "poses_and_their_eV_above_it_on_the_structures_mesh": [["Si to 2 Si and 1 Ti", 0.0], ["Si to 1 Si and 1 Ti", 0.1]], "structure_Å": "C1 0.00 0.00 2.37; H2 1.00 -0.10 2.82; H3 -0.21 -0.90 1.78; H4 -0.74 0.08 3.19; Si5 -0.05 1.58 1.34; Cl6 0.31 3.02 2.85; Ti(s) -0.44 2.51 -0.99; Si(s) 1.49 0.97 -0.64; Si(s) -2.16 0.86 -0.01"}, "run_times": ["a search for a fragment's poses with the learned potential PET-MAD (78 atoms): 488 s on 16 vCPUs (AMD EPYC).", "relaxations with a learned potential, and not DFT (78 atoms): 21 s on one shared H100.", "rev-vdW-DF2 relaxation of a slab, 6 runs (72 to 78 atoms): 25 to 199 s each on 16 vCPUs (AMD EPYC).", "rev-vdW-DF2 single point on a slab, with a search for lower electronic states, 4 runs (72 to 78 atoms): 15 to 289 s each on 16 vCPUs (AMD EPYC).", "r²SCAN+rVV10 single point on a slab, with a search for lower electronic states, 2 runs (72 to 78 atoms): 68 to 150 s each on 16 vCPUs (AMD EPYC).", "optB88-vdW single point on a slab, with a search for lower electronic states, 2 runs (72 to 78 atoms): 23 to 48 s each on 16 vCPUs (AMD EPYC).", "RPBE single point on a slab, with a search for lower electronic states, 2 runs (72 to 78 atoms): 31 to 43 s each on 16 vCPUs (AMD EPYC).", "rev-vdW-DF2 force constants of an adsorbate by finite differences in the DFT code (78 atoms): 678 s on 16 vCPUs (AMD EPYC)."]}